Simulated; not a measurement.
{"formula": "Zr2ZnN", "space_group": "P6_3/mmc", "property": "plasma frequency and Fermi velocity", "method": {"name": "r²SCAN", "program": "The DFT code and BoltzTraP2 26.3.1", "known_error": "In our tests on 28 metals, its plasma frequencies missed the measured ones by 13% in the median and were mostly too high, most of all in the magnets Fe and FeSn, at 1.7 and 2.6 times the measured."}, "notes": ["BoltzTraP2 interpolated the bands from 320 irreducible k-points. The sums over the Fermi surface are at 300 K, without spin–orbit coupling. The plasma frequency is Drude's, unscreened. All electrons are taken to have one mean free path λ, which isn't calculated. Correlations that make electrons heavier are left out."], "caution": "The crystal's structure or ground state is in some doubt; see the notes after the results.", "values": {"plasma_frequency_eV": 3.76, "rms_fermi_velocity_1e5_m_per_s": 4.85, "resistivity_times_mean_free_path_1e-16_ohm_m2": 17.4, "lowest_plasma_frequency_eV": 2.64, "highest_plasma_frequency_eV": 4.21, "resistivity_times_mean_free_path_along_best_axis_1e-16_ohm_m2": 14.1, "resistivity_times_mean_free_path_along_worst_axis_1e-16_ohm_m2": 32.0}, "structure": {"cell": {"a": 3.282, "c": 13.971}, "sites": [["Zr", "4f", "1/3", "2/3", 0.5885], ["Zn", "2c", "1/3", "2/3", 0.25], ["N", "2a", 0, 0, 0]], "relaxed_in": "r²SCAN", "starting_structure": "a calculated one from the Open Quantum Materials Database"}, "ground_state": {"method": "r²SCAN", "program": "dft", "energy_above_hull_meV_per_atom": 113, "magnetic_order": "none"}, "notes_on_the_results": {"notes": ["The plasma frequency is 4.21 eV in the ab plane and 2.64 along c, with a root mean square of 3.76. On their own k-mesh, these sums have 0.37 states per eV and atom at the Fermi level.", "The resistivity times λ is 14.1 × 10⁻¹⁶ Ω m² in the ab plane and 32.0 along c, with a harmonic mean of 17.4.", "The remaining notes are on the crystal's structure and ground state.", "Another structure of this formula, one built by analogy with a form of Ti₂ZnN, in space group Cmcm, lies 86 meV per atom below the crystal."]}, "run_times": {"this_property": ["r²SCAN single point with band energies, 2 runs (8 atoms, 432 k-points): 8 s (bands at 132 k-points) and 10 s (bands at 72 k-points) on 4 vCPUs.", "r²SCAN single point with band energies, 3 runs (8 atoms, 432 k-points, bands at 320 k-points): 7 to 11 s each on 16 vCPUs, summing to 26 s.", "BoltzTraP2, band interpolation and Boltzmann transport, 3 runs (8 atoms, 5 bands): from 5 s (132 irreducible k-points) to 6 s (72 irreducible k-points) on 4 vCPUs (AMD EPYC), summing to 16 s.", "Together these used 9.2 vCPU-minutes."]}}